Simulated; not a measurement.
{"formula": "AgGaGe2O6", "space_group": "C2/c", "property": "effective masses", "method": {"name": "r²SCAN without spin–orbit coupling or phonons, as the bare bands' conductivity masses, averaged over each edge's carriers at 300 K", "program": "The DFT code and BoltzTraP2 26.3.1"}, "notes": ["A carrier's mass is the harmonic mean over directions.", "The distance to the next band is the least at one k-point, among the states within 0.1 eV of the edge.", "Coordinates of k are in the reciprocal axes of the conventional cell.", "The remaining notes are on the crystal's structure and ground state.", "r²SCAN puts Cu's and Ag's filled d levels too high, so such a compound's gap is typically 0.8 to 1.5 eV too narrow, and can close."], "caution": "Some of these results are doubtful; see the notes after them.", "values": {"electron_mass_mₑ": 0.36, "electron_masses_by_direction_mₑ": {"at 18° from the normal to the ab plane": 0.32, "along b": 0.38, "at 18° from a": 0.39}, "electron_density_of_states_mass_mₑ": 0.36, "effective_density_of_conduction_states_at_300_K_per_cm3": 5.4e+18, "conduction_bottom_at": "Γ", "distance_to_the_next_conduction_band_eV": 2.62, "hole_mass_mₑ": 7.1, "hole_masses_by_direction_mₑ": {"at 12° from [101]": 5.0, "at 23° from [10−1]": 8.1, "along b": 10}, "hole_density_of_states_mass_mₑ": 7.0, "effective_density_of_valence_states_at_300_K_per_cm3": 4.6e+20, "valence_top_at": "zone-boundary point k = (0, 1, 0)", "distance_to_the_next_valence_band_eV": 0.07}, "structure": {"cell": {"a": 10.01, "b": 10.891, "c": 5.489, "beta": 111.08}, "sites": [["Ag", "4e", 0, 0.0958, 0.25], ["Ga", "4e", 0, 0.7822, 0.25], ["Ge", "8f", 0.1889, 0.4179, 0.19], ["O", "8f", 0.0979, 0.2841, 0.065], ["O", "8f", 0.1254, 0.106, 0.6899], ["O", "8f", 0.1461, 0.461, 0.4626]], "relaxed_in": "r²SCAN", "starting_structure": "a calculated one from the Alexandria database"}, "ground_state": {"method": "r²SCAN", "program": "dft", "energy_above_hull_meV_per_atom": 89, "magnetic_order": "none"}, "notes_on_the_results": {"notes": ["The gap of these bands, 1.47 eV, is well under HSE06's with spin–orbit coupling, 2.71, so their edges may be other states than the real ones, or have other shapes."], "on_the_method": {"known_error": "We have no test on bands as narrow as its holes', whose masses depend strongly on the functional, and whose real carriers often hop as small polarons."}}, "run_times": {"this_property": ["r²SCAN single point with band energies, 6 runs (20 atoms, 36 k-points): from 15 s (bands at 110 k-points) to 36 s (bands at 302 k-points) on 16 vCPUs (AMD EPYC), summing to 2.3 min.", "BoltzTraP2, band interpolation and Boltzmann transport (20 atoms, 3 bands, 569 irreducible k-points): 18 s on 4 vCPUs (AMD EPYC).", "Together these used 39 vCPU-minutes."]}}